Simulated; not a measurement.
{"fragment": "Ta(CH3O)4", "formula": "TaC4H12O4", "face": "TaSi₂(10-12)", "about": "Part of a network of reactions for the thermal atomic layer deposition of TaSi2 on itself. The slab was cut from the crystal at rev-vdW-DF2's lattice (a = 4.800, c = 6.586 Å), and is 7.6 Å thick, with its lowest 52% of atoms held and Si outermost. In rev-vdW-DF2 it had the lowest surface energy of 24 endings of 6 low-index faces that aren't polar, each in its smallest cell, at chemical potentials midway between those of the film's equilibria with its two neighbouring solids. In rev-vdW-DF2's tests of this slab with Cl, CO and an adatom, a finer k-mesh than the energies' moved an energy of adsorption by up to 0.009 eV (0.6%), a wider cell (where the site was the same) by 0.01 eV (0.7%), and more held layers by 0.06 eV (3.8%), where the percentages are of those energies' mean size.", "method": "Plane-wave PAW DFT. rev-vdW-DF2 made the structures and vibrations, from starts that learned potentials proposed, and r²SCAN+rVV10, optB88-vdW and RPBE are single points on those structures. optB88-vdW is close kin to rev-vdW-DF2, so their agreement shows little, and RPBE has no dispersion, so it binds large fragments too weakly. A star marks what is adsorbed. Each fragment is alone in its cell on a clean face, where a film that grows is crowded and rough. Energies are electronic, with no zero-point energy unless they say so. The slab is Ta27Si60, with its lowest 45 atoms held, in a cell of 1.53 nm² by 25 Å, with a dipole correction. Its k-mesh is 2×2 shifted for structures and 3×3 shifted for energies, which are extrapolated from a Gaussian smearing of 0.2 eV. Each energy had a search for lower electronic states. rev-vdW-DF2's also tested for a magnet, and the other methods have spin only where it found one. Free molecules and solids were relaxed in rev-vdW-DF2 too, in cells and meshes of their own, and each method has one cutoff for them and the slab. Atoms count as bonded within 1.22 times the sum of their covalent radii plus 0.1 Å, and hollows of different stacking aren't told apart. Wavenumbers are with the slab held still, so by the reduced mass the stretch of a bond to one of its atoms is too low, by up to about half where that atom is much the lighter.", "search": "The learned potential PET-MAD relaxed 112 starts, which were made by docking it at random sites. It then tried 96 changes to the lowest. Another learned potential relaxed 144 more starts. DFT relaxed 5 of the proposed structures.", "known_errors": ["Against 9 binding energies of H, O and small molecules on Ru, Rh and Ir, derived from measurements, the mean absolute error was 0.33 eV (29% of the mean size) in rev-vdW-DF2, 0.49 (43%) in r²SCAN+rVV10, 0.33 (29%) in optB88-vdW and 0.29 (25%) in RPBE. In rev-vdW-DF2, all of them were too strong. RPBE's error is mostly that of NH₃ and two alkanes, which it binds too weakly or not at all. In rev-vdW-DF2, 7 differences between them of over 0.2 eV (0.61 on average) were 25% off, and 100% had the right sign. So rev-vdW-DF2 missed our pass mark (0.2 eV and 25%, with differences under 50% off and 85% right in sign). Trends between faces are barely tested. No measured case had a halogen, a precursor or a large ligand, or was on Mo or a compound.", "In all 26 whole reactions that were checked against tabulated enthalpies (of metal halides, carbonyls and RuO₄), all four methods put the way from the gaseous precursor to the film too far uphill, by a mean 1.6 to 1.9 eV a molecule (47% to 57% of the mean size). Their spread doesn't show this error, and how it's shared among the steps is unknown.", "A random 75 early fragments were searched again, about three times as hard and from another seed. In rev-vdW-DF2 that found a state over 0.1 eV lower (3% of a mean formation energy) in 6 of them, by at most 0.8 eV. The larger ones among them had had about 50 to 65 starts on PET-MAD, where later ones have 112."], "formation_energy_eV": {"reaction": "Ta(solid) + 4 CH4(g) + 4 H2O(g) → Ta(CH3O)4* + 6 H2(g)", "rev-vdW-DF2": -0.29, "r²SCAN+rVV10": -0.2, "optB88-vdW": -0.81, "RPBE": 2.0, "range": "2.81 eV, 341% of their mean size (0.61 eV without RPBE)", "signs": "differ, but only by RPBE's"}, "in_rev-vdW-DF2": {"bonded": "Ta to 2 Si and 1 Ta; O to 1 Si", "bonds_to_the_slab_Å": {"Ta1–Ta(s)": [2.88], "Ta1–Si(s)": [2.98, 3.28], "O16–Si(s)": [1.74]}, "own_bonds_Å": {"Ta1–O6": 1.86, "C2–O6": 1.41, "Ta1–O11": 1.89, "C7–O11": 1.41, "Ta1–O16": 2.27, "C12–O16": 1.44, "Ta1–O21": 1.9, "C17–O21": 1.42}, "bader_charge_e": -0.22, "bader_charges_e": {"Ta1": 2.22, "C2": 0.52, "O6": -1.13, "C7": 0.52, "O11": -1.13, "C12": 0.46, "O16": -1.36, "C17": 0.5, "O21": -1.12}, "work_function_eV": {"clean": 4.94, "with_it": 3.87}, "d_band_centre_of_the_bonded_atoms_when_clean_eV": 0.62, "largest_move_of_a_slab_atom_Å": 0.06, "poses_and_their_eV_above_it_on_the_structures_mesh": [["Ta to 2 Si and 1 Ta; O to 1 Si", 0.0], ["Ta to 1 Si and 1 Ta; O to 1 Si", 0.01], ["Ta to 3 Si and 2 Ta; O to 1 Si (×2); O to 1 Ta", 0.22], ["Ta to 3 Si and 2 Ta; O to 1 Si; O to 1 Ta", 0.23], ["Ta to 3 Si and 2 Ta; O to 1 Ta; O to 1 Si", 0.23]], "structure_Å": "Ta1 0.00 0.00 2.06; C2 -1.79 2.47 2.98; H3 -1.01 3.04 3.51; H4 -2.69 2.38 3.61; H5 -2.05 3.00 2.05; O6 -1.30 1.19 2.66; C7 2.83 0.99 3.13; H8 3.22 1.93 2.71; H9 3.01 0.97 4.21; H10 3.36 0.14 2.65; O11 1.44 0.90 2.88; C12 2.01 -2.66 2.55; H13 1.22 -3.42 2.53; H14 2.16 -2.29 3.58; H15 2.95 -3.09 2.17; O16 1.64 -1.54 1.73; C17 -2.02 -1.95 3.41; H18 -2.58 -2.66 2.79; H19 -2.65 -1.07 3.61; H20 -1.75 -2.44 4.36; O21 -0.84 -1.57 2.72; Ta(s) -0.10 0.35 -0.79; Si(s) 1.55 -1.48 -0.01; Si(s) -2.37 -0.82 -0.05"}, "run_times": ["a search for a fragment's poses with the learned potential PET-MAD (108 atoms): 751 s on 16 vCPUs (AMD EPYC).", "relaxations with a learned potential, and not DFT (108 atoms): 52 s on one shared H100.", "rev-vdW-DF2 relaxation of a slab, 6 runs (87 to 108 atoms): 36 to 1,883 s each on 16 vCPUs (AMD EPYC, Intel Xeon).", "rev-vdW-DF2 single point on a slab, with a search for lower electronic states, 4 runs (87 to 108 atoms): 24 to 1,368 s each on 16 vCPUs (AMD EPYC, Intel Xeon).", "r²SCAN+rVV10 single point on a slab, with a search for lower electronic states, 2 runs (87 to 108 atoms): 135 to 242 s each on 16 vCPUs (AMD EPYC).", "optB88-vdW single point on a slab, with a search for lower electronic states, 2 runs (87 to 108 atoms): 43 to 79 s each on 16 vCPUs (AMD EPYC).", "RPBE single point on a slab, with a search for lower electronic states, 2 runs (87 to 108 atoms): 48 to 59 s each on 16 vCPUs (AMD EPYC).", "rev-vdW-DF2 force constants of an adsorbate by finite differences in the DFT code, 4 runs (108 atoms): 683 to 2,521 s each on 16 vCPUs (AMD EPYC, Intel Xeon)."]}